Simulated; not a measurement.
{"formula": "Ba5OSe4", "space_group": "I4", "property": "lattice thermal conductivity", "of": {"temperature_K": 600}, "method": {"name": "the phonons' Boltzmann equation with three-phonon, four-phonon and isotope scattering, and wave-like tunnelling between branches, on forces from r²SCAN+rVV10", "program": "The DFT code, phono3py 4.13 and FourPhonon 1.3, with our own scripts for the force constants", "known_error": "In our tests near 300 K, some in PBEsol, crystals that were too anharmonic for this method or had imaginary modes came out at 0.3 to 4 times the measured value."}, "notes": ["The crystal is taken as perfectly ordered, and any mixing of its elements on one kind of site, as in a solid solution, would usually lower the conductivity, and greatly if their masses differ widely.", "An element's sites are numbered in the order in which the structure lists them.", "Wavevectors q are in the reciprocal axes of the conventional cell.", "The remaining notes are on the crystal's structure and ground state.", "The gap in r²SCAN+rVV10 is typically 20 to 30% too narrow, by our tests."], "caution": "Some of these results are doubtful; see the notes after them.", "structure": {"cell": {"a": 10.071, "c": 6.557}, "sites": [["Ba", "2a", 0, 0, 0], ["Ba", "8c", 0.0894, 0.2741, 0.4414], ["O", "2a", 0, 0, 0.3828], ["Se", "8c", 0.093, 0.3008, 0.9374]], "relaxed_in": "r²SCAN+rVV10", "starting_structure": "a calculated one from the Alexandria database"}, "values": {"conductivity_W_per_m_K": null}, "ground_state": {"method": "r²SCAN+rVV10", "program": "dft", "energy_above_hull_meV_per_atom": 85, "magnetic_order": "none"}, "notes_on_the_results": {"notes": ["The conductivity isn't settled, since at 600 K the calculated widths of its phonons are on average 68.6% of their frequencies, counting none as over 100%, and we trust this perturbation theory only up to 8%. Without four-phonon scattering, whose calculated rates are unsure once they are so high, the mean width would be 30.0%. The fitted force constants give no imaginary phonon.", "The solution itself came to 0.17 W/(m K), as a mean over directions. That and the figures below may be far off, and count as no values. In our tests, crystals that were too anharmonic mostly came out at 0.4 to 0.9 times their measured conductivities, but CuI at 4 times. The force constants were fitted to the forces in 142 randomly displaced supercells, with Born charges found by perturbation theory with r²SCAN.", "By direction, the solution came to 0.17 W/(m K) in the plane of a and b, and 0.17 along c.", "The heat capacity is 1.24 MJ/(m³ K). In displacements as large as classical thermal motion's, the cubic forces are 28% of the harmonic ones. The strongest bonds set that figure, which says little of a loosely held atom. Over all the modes, most of which carry little heat, the phonons' widths are on average 68.6% of their frequencies, and would be 30.0% without four-phonon scattering. Four-phonon collisions make 57% of the scattering of those that carry the heat.", "Half of the heat is carried by phonons below 74 cm⁻¹, and nine tenths below 292, in a spectrum that reaches 315 and whose widest gap runs from 223 to 266. Half is carried by free paths of over 0.49 nm, in modes that hold 1.0% of the heat capacity. Half is carried by phonons that are faster than 1.7 km/s, and half by those that live longer than 0.22 ps. These medians follow whichever modes still carry the heat, so more scattering can raise them.", "By frequency, in steps of 50 cm⁻¹ from zero, the shares of the heat are 42, 20, 10, 2, 1, 18 and 7%. By branch, counted from the lowest at each wavevector, the first 6 carry 24, 15, 2, 0, 1 and 2%, and the other 24 together 56%.", "These are the 8 modes with the largest shares of the heat on this mesh of 882 wavevectors, each with its number of equivalent wavevectors, its frequency, speed and lifetime, and their joint share: branch 1 at q = (1/7, 0, 0), ×4, 8 cm⁻¹, 1.7 km/s, 12 ps, 9.2%; branch 1 at q = (1/7, 1/7, 0), ×4, 12 cm⁻¹, 1.7 km/s, 9.6 ps, 6.4%; branch 2 at q = (0, 0, 1/9), ×2, 10 cm⁻¹, 1.7 km/s, 8.0 ps, 3.6%; branch 2 at q = (1/7, 0, 1/9), ×8, 18 cm⁻¹, 2.4 km/s, 0.89 ps, 2.5%; branch 2 at q = (1/7, 1/7, 1/9), ×8, 21 cm⁻¹, 2.3 km/s, 0.92 ps, 2.1%; branch 1 at q = (2/7, 0, 0), ×4, 16 cm⁻¹, 1.6 km/s, 3.5 ps, 1.8%; branch 2 at q = (1/7, 0, 0), ×4, 10 cm⁻¹, 2.4 km/s, 1.2 ps, 1.7%; branch 1 at q = (1/7, 0, 1/9), ×8, 14 cm⁻¹, 2.0 km/s, 0.82 ps, 1.6%. The modes nearest Γ also stand for the longer waves that the mesh misses, so their shares, and those of the lowest frequencies, depend on the mesh. The four-phonon rates are sampled at random, so the lifetime and share of a mode that is scattered mostly that way can be far off.", "It would be 70% higher without four-phonon scattering, the same with one isotope of each element, and the same by relaxation times. Tunnelling between modes gives 78% of it, or 0.13 W/(m K), which is left out of the shares of the heat above. Our own correction for the longest sound waves, which phono3py's mesh samples poorly, gives 2% of the conductivity. In grains of 100 nm, whose walls scatter every phonon, it is 0.17 W/(m K), or 100% as much. That includes 0.13 W/(m K) of tunnelling, which was calculated again with the walls' scattering added to the modes' widths. Of the heat in those grains, tunnelling aside, half is carried below 77 cm⁻¹ and nine tenths below 292, and the lowest three branches carry 38%. Tunnelling isn't calculated again for the mean values without four-phonon scattering and with one isotope of each element, but is held at 0.13 W/(m K).", "By the fitted force constants, the lowest optical mode at Γ is 40 cm⁻¹, moving the atoms mostly perpendicular to c, with 70% of its kinetic energy on Ba (65% on Ba2), 19% on O and 12% on Se; and the lowest mode of the waves that double the cell, at q = (1/2, 1/2, 0), is 32 cm⁻¹, moving the atoms mostly perpendicular to c, with 90% of its kinetic energy on Ba (90% on Ba2). Under 40 cm⁻¹ the fit can be off by tens of cm⁻¹, and can hide a weak instability. A mode can be low because its atoms are heavy, so these shares needn't show which atom is held most loosely.", "At 600 K its phonons are strongly damped. Heat then also shifts their frequencies, which is left out, and can change the value by a third or more.", "A separate calculation of its harmonic spectrum, by frozen waves, found no imaginary mode at its own wavevectors."]}, "run_times": {"this_property": ["Drawing of randomly displaced supercells: 1 s on 4 vCPUs (AMD EPYC).", "r²SCAN+rVV10 single point, 64 runs: from 11 s to 18 s (both of those: 30 atoms, 4 k-points) on 4 vCPUs (AMD EPYC), summing to 17 min.", "r²SCAN+rVV10 single point, 82 runs: from 5 s (50 atoms, 2 k-points) to 20 s (50 atoms, 2×2×2 k-mesh) on 16 vCPUs (AMD EPYC), summing to 15 min.", "r²SCAN DFPT permittivity and Born charges with their ground state (10 atoms, 45 k-points, further k-points of its own for the field's response): 29 s on 16 vCPUs (AMD EPYC).", "phono3py and FourPhonon, phonon Boltzmann transport with three-phonon scattering and randomly sampled four-phonon processes, after a fit of force constants to given forces (10 atoms, 882 three-phonon q-points): 2.9 min on 16 vCPUs (AMD EPYC).", "Together these used 5.9 vCPU-hours."]}}